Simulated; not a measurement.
{"material": "amorphous Ta₀.₈Nb₀.₂O₁.₅₂N₀.₆₅ on monolayer MoS₂", "family": "amorphous insulators on monolayer channels", "design": {"channel": "MoS2", "host": "Ta", "guest": "Nb", "share": 0.2, "nitrogen": 0.3}, "what": "one periodic stack of amorphous Ta₀.₈Nb₀.₂O₁.₅₂N₀.₆₅ and monolayer MoS₂, with two interfaces", "formula": "Mo12Nb7Ta28H8N23O57S24", "method": "A stack is periodic, with one perfect trigonal prismatic sheet of 12 formula units between the two faces of a film of the insulator. The film was melted and quenched alone by the learned potential PET-MAD, with every mass set to 25 u, and four hydrogens on each face, which extra anions balance (two H₂O in an oxide). Restraints kept it within 21 Å, the anions apart, and each hydrogen on an anion near its face. That potential, with D3's dispersion, laid the sheet on the film and set the stack's height. Then r²SCAN+rVV10 relaxed its atoms for up to about eight steps at Γ, and r²SCAN at one other k-point lined up the sheet and the film's middle by the potentials at their atoms. The insulator's edges are medians over 6 cells of the glass alone, which PET-MAD quenched and r²SCAN relaxed. They are from PBE0 with 1/ε∞ of exact exchange, in one snapshot of PET-MAD's zero-point and 300 K vibrations. The sheet is cut from the 2H crystal, as r²SCAN+rVV10 relaxes that. Its edges are the free sheet's in HSE06, each moved as spin–orbit coupling moves r²SCAN's. The code is our DFT code, but for the crystal, the spin–orbit shifts and the glass's ε∞, which are VASP's.", "check_against_measurements": {"summary": "This method failed its check, against 20 barriers for holes by photoemission on MoS₂ and WS₂ of one or more layers. A change of insulator was 1.31 eV off (root mean square), where 0.5 was allowed and predicting no change gives 1.28. The values were 1.0 eV off, and the worst, one each of TiO₂ and ZnO, 2.5 eV. Three changes of channel on silica were 0.95 eV off, against 0.57. Six conduction edges by internal photoemission were from 0.4 eV too low to 1.4 eV too high. These figures are from before hydrogen was tethered to the anions in the melt. The channel's gap, which the barrier for electrons subtracts, is unchecked, as are the density, the permittivity and the bonds.", "properties": {}}, "caveats": ["The barriers rest on the dipoles of the film's faces, which the potential and the assumed amount of hydrogen set, and the standard errors leave that out. The potential feels no long-range field, and nothing keeps a film unpolarised. So a stack's barriers are for the film's middle, between faces whose own can differ by 2 eV. An insulator that is grown on a sheet may meet it quite differently, and its screening of the sheet's gap isn't included.", "A stack has a gap if r²SCAN gives it over 0.3 eV at its one k-point. The others are averaged in, and the mean is unsound if they are the majority.", "By our own rule, a cell is partly crystallised if its cations' strongest Bragg peak is over half a perfect crystal's. Glassy ones have 0.15 to 0.4 of it, and some lie between.", "The hybrid's gaps of these glasses can miss those of real films by about 2 eV either way. Silica's is 9.9 eV against a measured 8.9 (Afanas'ev and Stesmans, 2000).", "The quick quench leaves defects in some films, such as molecules of water, or silicon with under four anions."], "this_stack": {"electron_barrier_ev": 1.28, "hole_barrier_ev": 0.274, "r2scan_gap_at_one_k_point_ev": 1.761}, "mean_of_all_stacks": {"electron_barrier_ev": 0.465, "hole_barrier_ev": 1.091, "percent_with_a_gap": 100.0}, "partly_crystallised": false, "strongest_bragg_peak_of_the_cations": 0.305, "closest_pair_across_without_hydrogen": {"atoms": "S–O", "angstrom": 2.95}, "hydrogens_on_no_anion": 0, "oxygens_with_two_or_more_hydrogens": 1, "quench_ps": 13.8, "structure_from_learned_potential": {"lattice_angstrom": [[11.0, 0.0, 0.0], [-5.5, 9.526, 0.0], [0.0, 0.0, 25.452]], "sites_fractional": [["Mo", 0.1743, 0.6665, 0.0583], ["S", 0.8406, 0.3353, 0.9969], ["S", 0.838, 0.3322, 0.1189], ["Mo", 0.3395, 0.9975, 0.0575], ["S", 0.0072, 0.6664, 0.9982], ["S", 0.0063, 0.6659, 0.1195], ["Mo", 0.1735, 0.1668, 0.0588], ["S", 0.8392, 0.8324, 0.9971], ["S", 0.8375, 0.8323, 0.1192], ["Mo", 0.3393, 0.4997, 0.0578], ["S", 0.0071, 0.167, 0.9981], ["S", 0.0053, 0.1663, 0.1193], ["Mo", 0.505, 0.8319, 0.0576], ["S", 0.173, 0.4999, 0.9969], ["S", 0.1736, 0.5001, 0.1193], ["Mo", 0.5055, 0.3333, 0.057], ["S", 0.1718, 0.9986, 0.9984], ["S", 0.1737, 0.9993, 0.1194], ["Mo", 0.6717, 0.6658, 0.0578], ["S", 0.3377, 0.3325, 0.9966], ["S", 0.3406, 0.3342, 0.119], ["Mo", 0.8384, 0.9987, 0.058], ["S", 0.5055, 0.6656, 0.9966], ["S", 0.5057, 0.6664, 0.1188], ["Mo", 0.6732, 0.1659, 0.0567], ["S", 0.3391, 0.8315, 0.9965], ["S", 0.3404, 0.8334, 0.119], ["Mo", 0.8385, 0.4994, 0.0584], ["S", 0.5056, 0.1657, 0.9958], ["S", 0.5065, 0.1659, 0.1165], ["Mo", 0.0049, 0.8321, 0.0588], ["S", 0.6732, 0.5005, 0.9964], ["S", 0.6709, 0.4994, 0.1188], ["Mo", 0.0064, 0.3342, 0.0582], ["S", 0.6719, 0.9975, 0.9963], ["S", 0.6717, 0.9997, 0.1184], ["O", 0.8091, 0.8811, 0.7342], ["O", 0.8467, 0.4548, 0.7815], ["O", 0.3644, 0.0141, 0.6647], ["Ta", 0.9399, 0.8008, 0.7128], ["O", 0.9814, 0.5839, 0.5376], ["Ta", 0.9479, 0.0754, 0.426], ["Nb", 0.9859, 0.6213, 0.3857], ["Ta", 0.6365, 0.0523, 0.4908], ["N", 0.3665, 0.7497, 0.6281], ["O", 0.0792, 0.1871, 0.4757], ["O", 0.6568, 0.0137, 0.5638], ["O", 0.8508, 0.4358, 0.6765], ["O", 0.1283, 0.7762, 0.3633], ["O", 0.4628, 0.206, 0.3859], ["O", 0.0188, 0.1674, 0.7064], ["O", 0.1458, 0.8774, 0.8522], ["Ta", 0.6895, 0.7576, 0.797], ["N", 0.6107, 0.5706, 0.8381], ["N", 0.3571, 0.2287, 0.8529], ["O", 0.1445, 0.4603, 0.741], ["O", 0.8581, 0.1797, 0.9032], ["Ta", 0.742, 0.7015, 0.414], ["O", 0.5059, 0.5004, 0.5738], ["Ta", 0.7924, 0.0797, 0.6197], ["N", 0.7802, 0.9326, 0.8348], ["O", 0.0466, 0.9636, 0.7674], ["N", 0.0656, 0.8855, 0.6533], ["O", 0.5008, 0.1171, 0.5014], ["O", 0.2725, 0.2072, 0.7037], ["O", 0.714, 0.4323, 0.4987], ["Ta", 0.2256, 0.8191, 0.7792], ["Ta", 0.9898, 0.2583, 0.5336], ["N", 0.8435, 0.1842, 0.787], ["O", 0.6534, 0.3427, 0.8567], ["O", 0.1884, 0.091, 0.5657], ["Ta", 0.8046, 0.2931, 0.3689], ["Ta", 0.0036, 0.9633, 0.5973], ["Nb", 0.5873, 0.314, 0.4491], ["O", 0.025, 0.9998, 0.3772], ["Ta", 0.4922, 0.2217, 0.3061], ["O", 0.8242, 0.1989, 0.6777], ["O", 0.6794, 0.6532, 0.4962], ["O", 0.7765, 0.5418, 0.5931], ["O", 0.9128, 0.6262, 0.8822], ["O", 0.3303, 0.7376, 0.4273], ["O", 0.4862, 0.9107, 0.3263], ["N", 0.5651, 0.5006, 0.42], ["O", 0.9489, 0.4588, 0.339], ["O", 0.7777, 0.6477, 0.6845], ["N", 0.3305, 0.7735, 0.7334], ["O", 0.5775, 0.9078, 0.4476], ["N", 0.5392, 0.343, 0.6581], ["N", 0.2966, 0.0639, 0.3061], ["O", 0.8867, 0.1754, 0.3811], ["O", 0.5573, 0.0604, 0.853], ["Nb", 0.2251, 0.0838, 0.3755], ["Ta", 0.9337, 0.0701, 0.7687], ["N", 0.5024, 0.4028, 0.308], ["N", 0.5156, 0.7206, 0.7667], ["O", 0.7518, 0.42, 0.3982], ["O", 0.3578, 0.4466, 0.7516], ["Ta", 0.4003, 0.4471, 0.3687], ["Ta", 0.4968, 0.7872, 0.6897], ["N", 0.8672, 0.2971, 0.5791], ["N", 0.2358, 0.4197, 0.6359], ["N", 0.528, 0.6432, 0.6569], ["Ta", 0.5049, 0.1819, 0.8174], ["N", 0.3951, 0.6245, 0.5242], ["O", 0.1296, 0.4457, 0.5286], ["Ta", 0.9185, 0.483, 0.6072], ["Ta", 0.1845, 0.065, 0.8257], ["O", 0.9346, 0.8229, 0.5471], ["Ta", 0.7458, 0.0865, 0.8509], ["Nb", 0.6205, 0.528, 0.6377], ["N", 0.4186, 0.2995, 0.4951], ["N", 0.3807, 0.5982, 0.3416], ["O", 0.2278, 0.0262, 0.4516], ["O", 0.9136, 0.6885, 0.4497], ["Ta", 0.4265, 0.4173, 0.8196], ["Ta", 0.4742, 0.505, 0.4931], ["O", 0.6617, 0.2024, 0.3199], ["N", 0.3161, 0.468, 0.4401], ["O", 0.0592, 0.0357, 0.8945], ["O", 0.0581, 0.7349, 0.7413], ["Ta", 0.3151, 0.1015, 0.5141], ["O", 0.6839, 0.1979, 0.4346], ["Ta", 0.2469, 0.8379, 0.6259], ["O", 0.8361, 0.6744, 0.3598], ["O", 0.1004, 0.1814, 0.8107], ["Ta", 0.2411, 0.5707, 0.4697], ["O", 0.5007, 0.3322, 0.769], ["Ta", 0.3795, 0.5846, 0.601], ["O", 0.529, 0.2192, 0.235], ["Ta", 0.8492, 0.6324, 0.5189], ["O", 0.8382, 0.1347, 0.4846], ["O", 0.0638, 0.5447, 0.4359], ["N", 0.9872, 0.1412, 0.5883], ["O", 0.6421, 0.7709, 0.3764], ["O", 0.2181, 0.6803, 0.8263], ["N", 0.5984, 0.1871, 0.7458], ["O", 0.2763, 0.9118, 0.5602], ["Nb", 0.2993, 0.5957, 0.7814], ["Ta", 0.2, 0.3375, 0.7015], ["Nb", 0.7919, 0.2931, 0.7333], ["O", 0.8327, 0.6969, 0.786], ["O", 0.8248, 0.9188, 0.6287], ["O", 0.0892, 0.6462, 0.6292], ["Nb", 0.4669, 0.7723, 0.3751], ["O", 0.8317, 0.8938, 0.4486], ["Ta", 0.4333, 0.1878, 0.7022], ["N", 0.3229, 0.0315, 0.783], ["N", 0.2452, 0.2557, 0.3681], ["O", 0.3219, 0.5043, 0.8434], ["Ta", 0.7747, 0.5279, 0.8305], ["O", 0.6334, 0.9607, 0.6714], ["H", 0.2769, 0.9657, 0.2961], ["H", 0.5529, 0.4739, 0.279], ["H", 0.5324, 0.2016, 0.198], ["H", 0.5655, 0.0053, 0.3229], ["H", 0.0623, 0.8028, 0.8695], ["H", 0.0861, 0.0141, 0.9286], ["H", 0.932, 0.5957, 0.9155], ["H", 0.0205, 0.0974, 0.9004]]}, "structure_after_r2scan": {"lattice_angstrom": [[11.0, 0.0, 0.0], [-5.5, 9.526, 0.0], [0.0, 0.0, 25.452]], "sites_fractional": [["Mo", 0.1845, 0.6524, 0.0593], ["S", 0.8515, 0.3215, 0.9975], ["S", 0.8486, 0.3181, 0.1205], ["Mo", 0.3499, 0.9844, 0.058], ["S", 0.0177, 0.652, 0.9987], ["S", 0.0169, 0.6524, 0.1206], ["Mo", 0.1842, 0.1531, 0.0596], ["S", 0.8498, 0.8188, 0.9975], ["S", 0.8496, 0.8187, 0.1204], ["Mo", 0.35, 0.4854, 0.059], ["S", 0.0176, 0.1546, 0.9992], ["S", 0.0166, 0.1526, 0.1208], ["Mo", 0.5167, 0.8189, 0.0587], ["S", 0.1834, 0.4857, 0.9977], ["S", 0.1842, 0.4861, 0.1208], ["Mo", 0.5166, 0.3193, 0.0583], ["S", 0.1823, 0.9857, 0.9978], ["S", 0.1845, 0.9854, 0.1202], ["Mo", 0.6833, 0.6521, 0.0589], ["S", 0.3493, 0.3191, 0.9974], ["S", 0.3513, 0.3194, 0.1205], ["Mo", 0.85, 0.9855, 0.059], ["S", 0.5164, 0.6517, 0.9974], ["S", 0.5168, 0.6526, 0.1202], ["Mo", 0.6847, 0.1525, 0.0578], ["S", 0.3499, 0.8175, 0.997], ["S", 0.351, 0.8199, 0.1202], ["Mo", 0.8493, 0.4853, 0.0595], ["S", 0.517, 0.1524, 0.9965], ["S", 0.5171, 0.151, 0.118], ["Mo", 0.0162, 0.819, 0.0592], ["S", 0.6836, 0.4859, 0.9973], ["S", 0.682, 0.485, 0.1204], ["Mo", 0.0167, 0.3203, 0.0595], ["S", 0.6835, 0.9844, 0.997], ["S", 0.6833, 0.9862, 0.1199], ["O", 0.8035, 0.8826, 0.7344], ["O", 0.8429, 0.4562, 0.7842], ["O", 0.362, 0.0183, 0.6656], ["Ta", 0.9367, 0.8035, 0.7124], ["O", 0.9783, 0.5853, 0.5382], ["Ta", 0.944, 0.0813, 0.4263], ["Nb", 0.9842, 0.6251, 0.3845], ["Ta", 0.6344, 0.058, 0.4906], ["N", 0.3621, 0.7522, 0.6275], ["O", 0.0779, 0.1943, 0.4751], ["O", 0.6542, 0.0188, 0.5639], ["O", 0.8435, 0.4369, 0.6775], ["O", 0.1277, 0.7792, 0.3625], ["O", 0.4629, 0.2152, 0.3857], ["O", 0.0143, 0.1694, 0.7041], ["O", 0.1369, 0.8772, 0.8526], ["Ta", 0.6817, 0.7592, 0.7951], ["N", 0.6036, 0.5722, 0.8361], ["N", 0.3497, 0.2285, 0.8526], ["O", 0.1375, 0.4604, 0.7394], ["O", 0.8656, 0.1685, 0.9046], ["Ta", 0.7416, 0.7081, 0.4139], ["O", 0.5022, 0.5081, 0.5732], ["Ta", 0.7889, 0.0809, 0.62], ["N", 0.768, 0.9318, 0.8339], ["O", 0.0396, 0.9649, 0.767], ["N", 0.0644, 0.8888, 0.6539], ["O", 0.4977, 0.1231, 0.5006], ["O", 0.2667, 0.2084, 0.7026], ["O", 0.7128, 0.436, 0.4984], ["Ta", 0.2171, 0.8182, 0.7789], ["Ta", 0.9878, 0.2639, 0.5339], ["N", 0.8466, 0.1912, 0.7881], ["O", 0.6407, 0.3483, 0.8564], ["O", 0.1871, 0.0982, 0.5659], ["Ta", 0.8024, 0.2976, 0.3677], ["Ta", 0.0018, 0.9664, 0.5967], ["Nb", 0.5877, 0.3187, 0.4484], ["O", 0.0274, 0.0136, 0.3774], ["Ta", 0.4924, 0.2345, 0.3056], ["O", 0.8164, 0.1984, 0.6785], ["O", 0.6795, 0.658, 0.4963], ["O", 0.7726, 0.546, 0.5925], ["O", 0.9028, 0.6298, 0.8852], ["O", 0.3275, 0.7442, 0.4266], ["O", 0.485, 0.9181, 0.3254], ["N", 0.5655, 0.5067, 0.4198], ["O", 0.947, 0.4628, 0.3377], ["O", 0.7721, 0.6506, 0.6846], ["N", 0.3191, 0.7716, 0.7327], ["O", 0.5761, 0.9126, 0.448], ["N", 0.5353, 0.3481, 0.6569], ["N", 0.2974, 0.0782, 0.3056], ["O", 0.8829, 0.1791, 0.3801], ["O", 0.5604, 0.0695, 0.8544], ["Nb", 0.2268, 0.0984, 0.3759], ["Ta", 0.9299, 0.0743, 0.7659], ["N", 0.5068, 0.4173, 0.3075], ["N", 0.5067, 0.7209, 0.7652], ["O", 0.7515, 0.4259, 0.3979], ["O", 0.3524, 0.4492, 0.7506], ["Ta", 0.4042, 0.4607, 0.367], ["Ta", 0.4895, 0.7878, 0.6891], ["N", 0.8676, 0.3025, 0.5807], ["N", 0.2288, 0.42, 0.6335], ["N", 0.5202, 0.6441, 0.6568], ["Ta", 0.4998, 0.1814, 0.8173], ["N", 0.394, 0.6325, 0.5231], ["O", 0.13, 0.4494, 0.5279], ["Ta", 0.9153, 0.4893, 0.6081], ["Ta", 0.1771, 0.0661, 0.8265], ["O", 0.9354, 0.8256, 0.547], ["Ta", 0.7477, 0.0915, 0.8514], ["Nb", 0.6172, 0.5342, 0.637], ["N", 0.4175, 0.3067, 0.4949], ["N", 0.378, 0.608, 0.3398], ["O", 0.2256, 0.0326, 0.4517], ["O", 0.9133, 0.6916, 0.4492], ["Ta", 0.4196, 0.418, 0.819], ["Ta", 0.4737, 0.5108, 0.492], ["O", 0.6586, 0.2097, 0.3187], ["N", 0.3195, 0.4781, 0.4389], ["O", 0.0468, 0.0359, 0.894], ["O", 0.0484, 0.7324, 0.7413], ["Ta", 0.3128, 0.108, 0.5141], ["O", 0.6825, 0.2022, 0.4338], ["Ta", 0.2437, 0.8432, 0.627], ["O", 0.8364, 0.682, 0.3594], ["O", 0.0951, 0.1826, 0.8093], ["Ta", 0.2402, 0.5775, 0.4689], ["O", 0.4872, 0.3283, 0.7679], ["Ta", 0.3743, 0.5871, 0.5994], ["O", 0.5293, 0.2318, 0.234], ["Ta", 0.8483, 0.6363, 0.518], ["O", 0.8362, 0.1408, 0.4848], ["O", 0.0613, 0.549, 0.4357], ["N", 0.9787, 0.1382, 0.5866], ["O", 0.6401, 0.7753, 0.3766], ["O", 0.2078, 0.6776, 0.825], ["N", 0.5958, 0.1926, 0.7465], ["O", 0.2706, 0.9144, 0.5612], ["Nb", 0.2916, 0.5947, 0.7804], ["Ta", 0.1968, 0.3409, 0.6997], ["Nb", 0.7902, 0.2983, 0.7336], ["O", 0.8249, 0.6977, 0.7861], ["O", 0.8258, 0.9213, 0.6302], ["O", 0.0851, 0.6497, 0.6309], ["Nb", 0.465, 0.7799, 0.3745], ["O", 0.8331, 0.8983, 0.449], ["Ta", 0.4307, 0.1951, 0.7017], ["N", 0.3167, 0.0314, 0.7844], ["N", 0.2499, 0.2709, 0.3659], ["O", 0.3148, 0.5046, 0.8427], ["Ta", 0.7703, 0.5323, 0.831], ["O", 0.6297, 0.9597, 0.6711], ["H", 0.2708, 0.978, 0.2955], ["H", 0.5756, 0.4945, 0.2832], ["H", 0.5412, 0.1918, 0.2022], ["H", 0.564, 0.0134, 0.3231], ["H", 0.0508, 0.8029, 0.8686], ["H", 0.0692, 0.0089, 0.9274], ["H", 0.9422, 0.5945, 0.9109], ["H", 0.9999, 0.0915, 0.8999]]}, "definitions": "The barrier for holes is the channel's valence edge less the insulator's, and that for electrons is the insulator's conduction edge less the channel's. By our own rule, the glass's valence edge passes over one filled level for every 20 anions, which in oxides usually puts it 0.2 to 0.7 eV under the highest, and with nitrogen can put it further. Its conduction edge passes over up to as many empty levels that are spread over fewer than ten atoms.", "run_times": ["r²SCAN and HSE06 on the channel in our DFT code, 2 runs (3 to 12 atoms): 8 to 30 s each on 16 vCPUs (AMD EPYC, Intel Xeon).", "melt, quench and vibrations of the glass with PET-MAD, 6 runs (95 atoms): 1,629 to 1,989 s each on 4 vCPUs (AMD EPYC).", "r²SCAN relaxation of the glass in our DFT code, 6 runs (95 atoms): 158 to 408 s each on 16 vCPUs (AMD EPYC, Intel Xeon).", "levels of the glass in our DFT code, once with HSE06 and twice with dielectric-dependent PBE0, 6 runs (95 atoms): 181 to 330 s each on 16 vCPUs (AMD EPYC, Intel Xeon).", "melt and quench of the film with PET-MAD, 16 runs (123 atoms): 749 to 2,502 s each on 4 vCPUs (AMD EPYC, Intel Xeon).", "relaxation of the sheet on the film with PET-MAD and D3, 16 runs (159 atoms): 162 to 1,075 s each on 4 vCPUs (AMD EPYC, Intel Xeon).", "r²SCAN+rVV10 relaxation of the stack in our DFT code, 16 runs (159 atoms): 79 to 148 s each on 16 vCPUs (AMD EPYC, Intel Xeon)."]}